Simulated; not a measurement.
{"formula": "HfZrSnC", "space_group": "P6_3mc", "property": "relaxed structure and formation energy", "method": {"name": "r²SCAN", "program": "dft", "known_error": "On alloys and other crystals with few anions or none in our tests, it missed measured formation enthalpies by 0.05 eV per atom and volumes by 1.5% on average. Its competing phases and elements may have used any of our builds. Put on one zero, their energies agreed within 0.13 meV per atom in nine of ten, but about one magnetic run in fifty ended in another state."}, "notes": ["A learned potential took the relaxation's first steps, and DFT finished it. No distortion of lower symmetry was looked for, except any that an order of spins or orbitals brings, so the crystal may be unstable against one.", "The values with spin–orbit coupling rest on a further run, with no atom moved. All the others leave it out.", "The hull is built from a list of measured and predicted phases of these elements, in the same method. Most of those were relaxed by a learned potential and then loosely by DFT, which in a few left the potential's cell as it was.", "In our tests the cohesive energies of 22 transition metals missed by 0.4 eV per atom on average, and a compound carries its elements' errors in proportion.", "The states at the Fermi level are averaged over about 0.1 eV.", "Our list of phases has no other structure of this formula, so none was compared.", "r²SCAN puts grey tin, the reference for Sn, about 0.1 eV per atom too far below white tin, the metal (against the real difference in Mehl et al., arXiv:2010.07168). So a metal's formation energy can be about 0.1 eV too high for each Sn atom, as our fit to measured intermetallics also finds, with a wide scatter. That changes its energy above the hull only where elemental Sn is a competing phase."], "values": {"formation_energy_eV_per_atom": -0.858, "energy_above_hull_meV_per_atom": 8, "cohesive_energy_eV_per_atom": 6.59, "band_gap_eV": 0.0, "states_at_fermi_level_per_eV_per_atom": 0.39, "unenhanced_sommerfeld_coefficient_mJ_per_K2_per_mol_of_atoms": 0.93, "density_g_per_cm3": 9.39, "volume_Å3_per_atom": 17.7, "magnetic_order": "none", "formation_energy_with_spin_orbit_eV_per_atom": -0.858, "band_gap_with_spin_orbit_eV": 0.0, "states_at_fermi_level_with_spin_orbit_per_eV_per_atom": 0.4, "dimensions_of_bonding": 3, "is_polar": true, "nearest_neighbours_Å": {"Hf–C": 2.27, "Zr–C": 2.32, "Hf–Sn": 3.07}, "neighbours": {"Hf": "3 C at 2.27 Å, 3 Sn at 3.07 Å, 3 Zr at 3.14 Å and 6 Hf at 3.35 Å", "Zr": "3 C at 2.32 Å, 3 Sn at 3.09 Å, 3 Hf at 3.14 Å and 6 Zr at 3.35 Å", "Sn": "3 Hf at 3.07 Å, 3 Zr at 3.09 Å and 6 Sn at 3.35 Å [anticuboctahedron]", "C": "3 Hf at 2.27 Å and 3 Zr at 2.32 Å [CHf₃Zr₃ octahedron, angles 86 to 95°]"}, "lowest_mixture_of_other_formulas": [{"formula": "Hf3SnC2", "space_group": "P6_3/mmc", "share_of_atoms": 0.5, "formation_energy_eV_per_atom": -0.948, "structure_is_by_analogy": true}, {"formula": "Zr2SnC", "space_group": "P6_3/mmc", "share_of_atoms": 0.333, "formation_energy_eV_per_atom": -0.879, "structure_is_from": "the Materials Project"}, {"formula": "Zr5Sn4", "space_group": "P6_3/mcm", "share_of_atoms": 0.125, "formation_energy_eV_per_atom": -0.65, "structure_is_from": "the Materials Project"}, {"formula": "ZrSn2", "space_group": "Fddd", "share_of_atoms": 0.042, "formation_energy_eV_per_atom": -0.434, "structure_is_from": "the Materials Project"}], "energy_above_that_mixture_meV_per_atom": 8}, "structure": {"cell": {"a": 3.35, "c": 14.563}, "sites": [["Hf", "2b", "1/3", "2/3", 0], ["Zr", "2b", "1/3", "2/3", 0.3299], ["Sn", "2b", "1/3", "2/3", 0.664], ["C", "2a", 0, 0, 0.4182]], "relaxed_in": "r²SCAN", "before_relaxation": {"source": "a calculated one from the Open Quantum Materials Database", "space_group": "P6_3mc", "cell": {"a": 3.355, "c": 14.668}, "sites": [["Hf", "2b", "1/3", "2/3", 0], ["Zr", "2b", "1/3", "2/3", 0.3304], ["Sn", "2b", "1/3", "2/3", 0.6647], ["C", "2a", 0, 0, 0.4187]]}}, "notes_on_the_results": {"notes": ["Through its 3 C, Hf shares edges with 3 Zr, and corners with 6 Hf (Hf–C–Hf 95°) and 3 Zr. Through its 3 C, Zr shares edges with 3 Hf, and corners with 3 Hf and 6 Zr (Zr–C–Zr 92°). That count leaves out Sn.", "The formation energy is relative to hcp Hf, ω-Zr (lower in r²SCAN than its usual form), grey Sn and graphite.", "The relaxed crystal is itself among the listed phases, one from OQMD.", "No lower state came from starting with parallel spins."]}, "run_times": {"relaxation_and_ground_state": ["The learned potential PET-MAD, first guess at the structure, which DFT may not use (8 atoms): 14 s on 4 vCPUs (AMD EPYC).", "r²SCAN single point, 5 runs (8 atoms): from 6 s (363 k-points, light settings) to 12 s (900 k-points) on 4 vCPUs (AMD EPYC), summing to 48 s.", "r²SCAN relaxation (8 atoms, 363 k-points, 5 steps): 11 s on 4 vCPUs (AMD EPYC).", "r²SCAN relaxation (8 atoms, 900 k-points, 4 steps): 13 s on 16 vCPUs (AMD EPYC).", "r²SCAN single point with band energies (8 atoms, 432 k-points, bands at 150 k-points): 16 s on 4 vCPUs (AMD EPYC).", "r²SCAN single point with density of states (8 atoms, 162 k-points, 1,296-point k-mesh for the density of states): 11 s on 4 vCPUs (AMD EPYC).", "r²SCAN+SOC single point with density of states (8 atoms, 162 k-points, 1,296-point k-mesh for the density of states): 21 s on 16 vCPUs (AMD EPYC).", "Together these used 16 vCPU-minutes."]}}